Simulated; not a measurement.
{"formula": "LaLuO3", "space_group": "Pnma", "property": "Seebeck coefficient against doping and temperature", "of": {"carriers": "electrons"}, "method": {"name": "Boltzmann equation at a constant relaxation time, on r²SCAN's bands with spin–orbit coupling", "program": "The DFT code and BoltzTraP2 26.3.1", "known_error": "In our only tests with gaps over 1 eV in r²SCAN, on three oxides and TiCoSb, whose gaps reach 2.2 eV, it fell short of all 14 measured coefficients, typically by a third. Our checks add no k-points between the lines that a note describes, so a value can occasionally be off by several times what they show, above all where many bands cross near an edge, as in a supercell."}, "notes": ["Each mass is that of one parabolic band with as many electrons and the same conductivity or Seebeck coefficient.", "The values without an axis are for grains of all orientations side by side.", "While one sign of carrier conducts, the coefficient depends on how the relaxation time changes with energy, and not on its length. The second set of values has scattering in proportion to the density of states, which in doped crystals missed measurements by more, nearly always falling short, and sometimes had the wrong sign.", "Doping only moves the Fermi level in the static crystal's bands, which is crude at 10²¹ per cm³. Phonon drag and polarons are left out, and whether the crystal can be so doped or so heated isn't calculated.", "The remaining notes are on the crystal's structure and ground state.", "The gap in r²SCAN is typically 20 to 30% too narrow, by our tests."], "caution": "Some of these results are doubtful; see the notes after them.", "structure": {"cell": {"a": 6.009, "b": 8.373, "c": 5.818}, "sites": [["La", "4c", 0.0491, 0.25, 0.4856], ["Lu", "4a", 0, 0, 0], ["O", "4c", 0.4498, 0.25, 0.62], ["O", "8d", 0.1963, 0.5637, 0.6947]], "relaxed_in": "r²SCAN", "starting_structure": "a calculated one from the Materials Project"}, "values": {"net_doping_per_cm3": [1e+18, 1e+19, 1e+20, 1e+21], "seebeck_coefficient_microvolt_per_K": {"300 K": [-640, -442, -249, -96], "600 K": [-754, -556, -360, -177], "900 K": [-815, -617, -419, -226]}, "seebeck_coefficient_with_scattering_by_density_of_states_microvolt_per_K": {"300 K": [-579, -382, -188, -20], "600 K": [-680, -482, -284, -95], "900 K": [-744, -546, -348, -153]}, "seebeck_coefficient_by_axis_microvolt_per_K": {"a": {"300 K": [-627, -429, -236, -76], "600 K": [-736, -538, -342, -159], "900 K": [-805, -606, -409, -218]}, "b": {"300 K": [-643, -445, -253, -100], "600 K": [-752, -554, -357, -172], "900 K": [-806, -608, -410, -215]}, "c": {"300 K": [-676, -478, -286, -137], "600 K": [-804, -606, -410, -225], "900 K": [-852, -654, -456, -260]}}, "conductivity_over_relaxation_time_1e18_per_ohm_m_s": {"300 K": [0.009, 0.09, 0.86, 6.1], "600 K": [0.0046, 0.046, 0.45, 3.7], "900 K": [0.0026, 0.026, 0.26, 2.3]}, "conductivity_over_relaxation_time_by_axis_1e18_per_ohm_m_s": {"a": {"300 K": [0.012, 0.12, 1.2, 7.3], "600 K": [0.0056, 0.055, 0.54, 4.1], "900 K": [0.003, 0.03, 0.29, 2.5]}, "b": {"300 K": [0.012, 0.12, 1.1, 8.2], "600 K": [0.0061, 0.061, 0.59, 4.8], "900 K": [0.0034, 0.034, 0.33, 2.9]}, "c": {"300 K": [0.003, 0.03, 0.3, 2.8], "600 K": [0.0023, 0.023, 0.22, 2.1], "900 K": [0.0016, 0.016, 0.16, 1.5]}}, "fermi_level_above_the_conduction_band_bottom_eV": {"300 K": [-0.13, -0.07, -0.01, 0.08], "600 K": [-0.34, -0.22, -0.1, 0.03], "900 K": [-0.59, -0.41, -0.23, -0.05]}, "conductivity_mass_in_electron_masses": {"300 K": [3.1, 3.1, 3.3, 4.6], "600 K": [6.1, 6.1, 6.2, 7.7], "900 K": [11, 11, 11, 12]}, "seebeck_mass_in_electron_masses": {"300 K": [3.1, 3.1, 3.1, 3.4], "600 K": [3.8, 3.8, 3.8, 3.9], "900 K": [4.0, 4.0, 4.0, 4.0]}, "highest_power_factor_over_relaxation_time_1e10_W_per_m_K2_s": {"300 K": 6.6, "600 K": 12, "900 K": 12}, "doping_at_that_power_factor_per_cm3": {"300 K": 4e+20, "600 K": 1e+21, "900 K": 1e+21}, "seebeck_coefficient_at_that_power_factor_microvolt_per_K": {"300 K": -155, "600 K": -180, "900 K": -226}, "gap_of_these_bands_eV": 4.44}, "ground_state": {"method": "r²SCAN", "program": "dft", "energy_above_hull_meV_per_atom": 0, "magnetic_order": "none"}, "notes_on_the_results": {"notes": ["The bands have a gap of 4.44 eV, against a gap of 4.65 eV without spin–orbit coupling. r²SCAN puts empty f bands too low and filled ones too high, so these results would be unreliable if the narrow f bands of La lay near a band edge, which this calculation doesn't tell.", "Within 0.3 eV of their bottom, the conduction bands have minima at Γ (one valley), at the zone-boundary point k = (0.5, 0, 0.5) (one valley, 0.14 eV higher), at the zone-boundary point k = (0.5, 0.5, 0.5) (one valley, shared by 2 bands, 0.19 eV higher), at Γ (one valley, 0.20 eV higher) and further off at other points. Here k is in the reciprocal axes of the conventional cell. Valleys with a barrier of under 15 meV between them count as one. Where two bands cross, the interpolation can make the crossing look like a valley.", "The sums count the calculated bands' states within 1.2 eV of the band edges, with BoltzTraP2's limit on the Fermi function's argument (fd._FD_XMAX) set to 60. For the second set, our script finds the mean squared velocity at each energy in bins of 0.005 meV, on up to eight randomly shifted k-meshes. Some of the higher conduction bands in that range were left out, which can make the values at 900 K slightly off.", "BoltzTraP2 interpolated the bands from 216 k-points that symmetry leaves distinct, and misses further points near the edges by about 1 meV. The crystal's lattice planes lie up to 8.4 Å apart, so each k-point near a band edge was put on a line of 16 across the zone, at right angles to those planes. As a check, the sums were repeated with lines of half as many, and with a Fourier series that is smoother from one line to the next, each time with other random shifts. That changes the given tables of Seebeck coefficients and conductivities by 4% or less, with a coefficient's size taken as at least 86 μV/K and at most 500.", "The highest power factor is sought among the dopings of 10¹⁷ to 10²¹ per cm³ that give the coefficient the carriers' own sign, and leave the Fermi level within 0.5 eV of the gap. At 900 K it is still rising at one of those limits."]}, "run_times": {"this_property": ["r²SCAN+SOC single point with band energies, 3 runs (20 atoms, 36 k-points): from 34 s (bands at 36 k-points) to 3.4 min (bands at 156 k-points) on 16 vCPUs, summing to 4.7 min.", "BoltzTraP2, band interpolation and Boltzmann transport, 3 runs (20 atoms, 41 bands): from 46 s (216 irreducible k-points) to 54 s (114 irreducible k-points) on 4 vCPUs (AMD EPYC), summing to 2.5 min.", "BoltzTraP2, band interpolation and search for valleys (20 atoms, 41 bands, 66 irreducible k-points): 3 s on 4 vCPUs (AMD EPYC).", "Together these used 86 vCPU-minutes."]}}